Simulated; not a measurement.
{"formula": "GaTi4S8", "space_group": "F-43m", "property": "electron–phonon coupling and superconductivity", "method": {"name": "An attempt at harmonic phonons and their coupling to the electrons by linear response in r²SCAN, without spin–orbit coupling, and then at the isotropic Eliashberg equations, with an assumed μ* of 0.13, the conventional value (arXiv:cond-mat/9604124), which we take at the phonons' root mean square energy", "program": "dft", "known_error": "In our tests on 39 superconductors it gave 0.3 to 5.5 times the measured transition temperature, and typically 1.3 times, on 20 its λ was typically 1.5 times the value inferred from experiment, and a few metals that hardly superconduct, or don't, got transitions of up to 12 K."}, "notes": ["The remaining notes are on the crystal's structure and ground state.", "Without a U, r²SCAN can turn an insulating sulfide or selenide with moments into a metal, as r²SCAN did GaV₄S₈ in our tests, though most such metals had no gap in HSE06 either.", "r²SCAN can give a metal moments that are too large, or that the real one lacks, and can choose the wrong order."], "caution": "Some of these results are doubtful; see the notes after them.", "values": {"electron_phonon_coupling_lambda": null, "superconducting_temperature_K": null}, "structure": {"cell": {"a": 9.999}, "sites": [["Ga", "4a", 0, 0, 0], ["Ti", "16e", 0.3874, 0.3874, 0.3874], ["S", "16e", 0.1324, 0.1324, 0.1324], ["S", "16e", 0.6241, 0.6241, 0.6241]], "relaxed_in": "r²SCAN", "starting_structure": "a calculated one from the Materials Project"}, "ground_state": {"method": "r²SCAN", "program": "dft", "energy_above_hull_meV_per_atom": 0, "magnetic_order": "antiferromagnetic"}, "notes_on_the_results": {"notes": ["No value is given. The ground state has moments, which a run in PBEsol didn't keep, and this calculation is of the crystal without them.", "Its Fermi surface has features that are too fine for the mesh. There were 3 runs, in which the phonons' mesh, the k-points and the Fermi surface's mesh stood for supercells of the following widths. At 14, 28 and 85 Å, the Fermi surface wasn't well resolved, and λ was 1.24. At 14, 28 and 113 Å, the Fermi surface wasn't well resolved, and λ was 1.23. At 14, 28 and 155 Å, the same happened. No larger mesh was tried, by our limits on a calculation's memory and time. The run for the linear response has 5.5 times as many states at the Fermi level as the ground state's, so its coupling could be that of another state. Relaxed again, its volume is 0.9% smaller. The run's numbers follow all the same. They may be far off.", "The DFT code relaxed the crystal again in r²SCAN, where its volume is 0.9% smaller. Linear response gave its harmonic phonons and their coupling to the electrons, on a mesh that stands for a supercell 14 Å wide. The electrons' smearing of 0.4 eV, with which the phonons were calculated, can hide a weak charge-density wave. For the sums over the Fermi surface, the phonons and their coupling were interpolated onto a much denser mesh.", "Coupling: λ = 1.23, with 1.10 states per eV per atom at r²SCAN's Fermi level. The density of states is averaged over much less than 0.1 eV, and a mean over that range differs from it. The phonons that couple have a logarithmic mean of 18.1 meV and a root mean square of 22.3 meV, so λ⟨ω²⟩ = 614 meV². That product goes inversely as the mass of the atoms that move, so it weighs light atoms most, and compares the strength of scattering only between crystals of like masses. The highest phonon is 50.4 meV.", "Phonons under 18.1 meV give half of λ. By wavevector, the 31% of the zone that couples most strongly gives half. The three lowest of the 39 branches give 20%. By the atoms that move, Ga gives 0.15, Ti gives 0.51 and S gives 0.57.", "Transition: the isotropic Eliashberg equations give 17.6 K with an assumed repulsion of μ* = 0.13 at the phonons' root mean square energy, 20.5 K with 0.10 and 15.0 K with 0.16. McMillan's formula gives 17.3 K, and Allen and Dynes's 18.7 K.", "The anisotropic equations, which let the gap vary over the Fermi surface as it can in a clean crystal, and follow the density of states away from the Fermi level, give 17.8 K. At a quarter of that temperature, the middle 90% of the states at the Fermi level have gaps of 2.75 to 3.73 meV, a spread of 31% of their mean.", "The coupling makes the electrons 1 + λ = 2.23 times as heavy, and with that their heat capacity over the temperature is γ = 75.41 mJ/(mol K²) per formula unit. The bands alone give a plasma energy of E = 2.4 eV and a Fermi speed of v = 0.19 × 10⁶ m/s, in the mean over directions. Without defects, the London penetration depth is then ħc√(1 + λ)/E = 123 nm. Mitrović's fit gives a superconducting gap of Δ = 3.1 meV for the isotropic transition, and so a coherence length of ħv/(πΔ(1 + λ)) = 5.88 nm.", "With an eighth of the points on the mesh for the Fermi surface, λ comes out within 1%, and the transition 0.2 K higher. The density of states on the mesh for the Fermi surface is 28% above the converged one, so λ is probably about as much too high. The figure that is given for the states at the Fermi level is the converged one, and not the mesh's. These numbers are from the run at 14, 28 and 155 Å.", "The Fermi level lies on a narrow peak, where the density of states is 62% above its mean over about 0.2 eV either way. The smeared phonons don't feel that peak, and scattering would wash it out, so λ may be too high. Spin fluctuations are left out, and if they are strong here they would lower the transition, or remove it."]}, "run_times": {"this_property": ["r²SCAN single point, 2 runs (13 atoms): 7 s (4×4×4 k-mesh) and 11 s (7×7×7 k-mesh) on 4 vCPUs (AMD EPYC).", "r²SCAN relaxation (13 atoms, 6×6×6 k-mesh, 5 steps): 8 s on 16 vCPUs (AMD EPYC).", "r²SCAN DFPT electron–phonon coupling with its ground state, Boltzmann resistivity and Eliashberg equations (13 atoms, 4×4×4 k-mesh, 2×2×2 q-mesh, 12×12×12 fine k- and q-mesh): 15 min on 16 vCPUs (AMD EPYC).", "r²SCAN DFPT electron–phonon coupling with its ground state, Boltzmann resistivity and Eliashberg equations, 2 runs (13 atoms, 4×4×4 k-mesh, 2×2×2 q-mesh): 11 min (22×22×22 fine k- and q-mesh) and 12 min (16×16×16 fine k- and q-mesh) on 60 vCPUs (Intel Xeon).", "Together these used 27 vCPU-hours."]}}